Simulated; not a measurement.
{"formula": "HfTeSe", "space_group": "C2/m", "property": "lattice thermal conductivity", "of": {"temperature_K": 300}, "method": {"name": "the phonons' Boltzmann equation with three-phonon, four-phonon and isotope scattering but none by electrons, and wave-like tunnelling between branches, on forces from r²SCAN+rVV10", "program": "The DFT code, phono3py 4.13 and FourPhonon 1.3, with our own scripts for the force constants", "known_error": "In our test of r²SCAN+rVV10 near 300 K on 14 crystals of layers or chains, and none of molecules, it was typically a factor of 1.4 from the measured value, and mostly too high. None of those was a metal or a magnet, or held hydrogen."}, "notes": ["Te and Se are ordered here on sites with like surroundings, over which a real sample may mix them at random. The conductivity is the ordered model's. Scattering by disorder is left out, so the disordered alloy's may be several times lower, above all where it mixes unlike masses.", "The conductivity is a mean over directions, for the perfect lattice as it is at 0 K, whether or not that survives to this temperature.", "The force constants were fitted to the forces in 244 randomly displaced supercells, without the long-range forces of Born charges, which need a gap.", "Across weak bonds the value is the least sure: in three layered crystals, other random supercells moved it by 11 to 24%, and the ratio of the best direction to the worst by up to 37%.", "The strongest bonds set the cubic forces' share, which says little of a loosely held atom.", "The carriers' medians are weighted by the heat that each mode carries, and that of the free path needn't be the product of the other two. These medians follow whichever modes still carry the heat, so more scattering can raise them.", "The carriers' speed along a direction is only its part that way, and the figures that name no direction are of the mean.", "Branches are counted from the lowest at each wavevector.", "The phonons' mesh has 2,090 wavevectors, and a listed mode's share of the heat is that of all its equivalent wavevectors together. The modes nearest Γ also stand for the longer waves that the mesh misses, so their shares, and those of the lowest frequencies, depend on the mesh.", "Tunnelling between branches is in the conductivity, and is left out of the shares of the heat and of the medians.", "The grains' walls are taken to scatter every phonon. The values by axis within one grain include tunnelling.", "The heat capacity and the diffusivity too are the vibrations' alone.", "The supercells' electrons are smeared by 0.2 eV, which weakens any anomaly that comes from the Fermi surface.", "Wavevectors q are in the reciprocal axes of the conventional cell.", "The values leave out spin–orbit coupling."], "caution": "The crystal's structure or ground state is in some doubt; see the notes after the results.", "values": {"conductivity_W_per_m_K": 5.6, "conductivity_by_axis_W_per_m_K": {"a": 2.4, "b": 8.5, "c": 7.0}, "principal_conductivities_W_per_m_K": [1.2, 7.0, 8.5], "isotopically_pure_conductivity_W_per_m_K": 5.6, "conductivity_in_100_nm_grains_W_per_m_K": 3.3, "conductivity_by_axis_within_one_100_nm_grain_W_per_m_K": {"a": 1.3, "b": 5.3, "c": 4.1}, "frequency_below_which_heat_is_carried_in_100_nm_grains_cm-1": {"50%": 48, "90%": 108}, "percent_of_heat_by_the_lowest_three_branches_in_100_nm_grains": 62, "lattice_thermal_diffusivity_mm2_per_s": 4.0, "isochoric_heat_capacity_MJ_per_m3_K": 1.41, "heat_carriers": {"median_free_path_nm": 58, "median_speed_km_per_s": 1.8, "median_lifetime_ps": 23, "percent_of_heat_capacity_that_carries_half_the_heat": 1.9}, "heat_carriers_along_the_best_direction": {"median_speed_km_per_s": 1.6, "median_lifetime_ps": 20, "percent_of_heat_capacity_that_carries_half_the_heat": 1.5}, "heat_carriers_along_the_worst_direction": {"median_speed_km_per_s": 1.1, "median_lifetime_ps": 72, "percent_of_heat_capacity_that_carries_half_the_heat": 0.22}, "frequency_below_which_heat_is_carried_cm-1": {"50%": 36, "90%": 87}, "percent_of_heat_by_frequency_cm-1": {"0 to 20": 24, "20 to 40": 33, "40 to 60": 17, "60 to 80": 13, "80 to 100": 6, "100 to 120": 3, "over 120": 4}, "percent_of_heat_by_branch": {"1": 21, "2": 21, "3": 32, "4": 10, "5": 7, "6": 2, "7 to 18": 7}, "modes_that_carry_the_most_heat": [{"branch": 3, "at": "q = (1/5, 0, −1/11)", "equivalent_wavevectors": 2, "frequency_cm-1": 16, "speed_km_per_s": 3.5, "lifetime_ps": 240, "percent_of_heat": 2.6}, {"branch": 3, "at": "q = (0, 1/19, 0)", "equivalent_wavevectors": 2, "frequency_cm-1": 17, "speed_km_per_s": 3.6, "lifetime_ps": 210, "percent_of_heat": 2.2}, {"branch": 3, "at": "q = (1/5, 1/19, 0)", "equivalent_wavevectors": 4, "frequency_cm-1": 19, "speed_km_per_s": 3.3, "lifetime_ps": 120, "percent_of_heat": 1.9}, {"branch": 3, "at": "q = (0, 1/19, 1/11)", "equivalent_wavevectors": 4, "frequency_cm-1": 24, "speed_km_per_s": 3.5, "lifetime_ps": 90, "percent_of_heat": 1.6}, {"branch": 3, "at": "q = (0, 0, 1/11)", "equivalent_wavevectors": 2, "frequency_cm-1": 17, "speed_km_per_s": 3.6, "lifetime_ps": 150, "percent_of_heat": 1.6}, {"branch": 2, "at": "q = (1/5, 1/19, 0)", "equivalent_wavevectors": 4, "frequency_cm-1": 12, "speed_km_per_s": 2.2, "lifetime_ps": 190, "percent_of_heat": 1.3}, {"branch": 3, "at": "q = (1/5, 1/19, −1/11)", "equivalent_wavevectors": 4, "frequency_cm-1": 24, "speed_km_per_s": 3.5, "lifetime_ps": 73, "percent_of_heat": 1.3}, {"branch": 2, "at": "q = (0, 0, 1/11)", "equivalent_wavevectors": 2, "frequency_cm-1": 10, "speed_km_per_s": 2.1, "lifetime_ps": 310, "percent_of_heat": 1.2}], "heat_capacity_weighted_anharmonic_linewidth_percent_of_frequency": 1.3, "cubic_forces_at_classical_thermal_displacements_percent_of_harmonic": 17, "four_phonon_percent_of_heat_carrying_phonons_scattering": 5, "tunnelling_percent_of_conductivity": 1}, "structure": {"cell": {"a": 14.508, "b": 3.871, "c": 6.683, "beta": 115.22}, "sites": [["Hf", "4i", 0.2502, 0, 0.2592], ["Te", "4i", 0.1137, 0, 0.7936], ["Se", "4i", 0.3649, 0, 0.6938]], "relaxed_in": "r²SCAN+rVV10", "starting_structure": "a calculated one from the Alexandria database"}, "ground_state": {"method": "r²SCAN+rVV10", "program": "dft", "energy_above_hull_meV_per_atom": 4, "magnetic_order": "none"}, "notes_on_the_results": {"notes": ["The direction of the lowest principal value lies 1° from the normal to b and c.", "In r²SCAN+rVV10 the crystal has no gap, or one of under 0.1 eV. Heat that electrons carry, which is most of a good metal's, is left out, and so is their scattering of phonons. In our test, InAs, InSb and black phosphorus, whose calculated gaps are under 0.1 eV, came within 13% of their measured conductivities. Cu, TiC and θ-TaN came within 15% of the lattice's part in published calculations that have that scattering, but W was 4 times as high. Al was about 2 to 3.5 times as high as published even without it. TiN, HfN, TaC and NbC, which were checked for their high values, were 4 to 9 times as high as published lattice parts.", "The conductivity would be 6% higher without four-phonon scattering, and 7% lower in the relaxation-time approximation.", "Our own correction for the longest sound waves, which phono3py's mesh samples poorly, gives 8% of the conductivity.", "By the fitted force constants, the lowest optical mode at Γ is 58 cm⁻¹, with 66% of its kinetic energy on Hf, 24% on Te and 10% on Se; and the lowest mode of the waves that double the cell, at the zone-boundary point q = (1, 0, 0), is 18 cm⁻¹, moving the atoms mostly along c, with 48% of its kinetic energy on Hf, 31% on Te and 21% on Se. Under 40 cm⁻¹ the fit can be off by tens of cm⁻¹, and can hide a weak instability. A mode can be low because its atoms are heavy, so these shares needn't show which atom is held most loosely.", "A separate calculation of its harmonic spectrum, by frozen waves, found no imaginary mode at its own wavevectors.", "The remaining notes are on the crystal's structure and ground state.", "In r²SCAN+rVV10, a gap as narrow as this crystal's is often half the real one, or less.", "Spin–orbit coupling takes the ground state's density of states at the Fermi level from 0.00 to 0.04 per eV per atom."]}, "run_times": {"this_property": ["Drawing of randomly displaced supercells: 2 s on 4 vCPUs (AMD EPYC).", "r²SCAN+rVV10 single point, 248 runs: from 9 s (18 atoms, 36 k-points) to 49 s (30 atoms, 50 k-points) on 16 vCPUs (AMD EPYC), summing to 99 min.", "phono3py and FourPhonon, phonon Boltzmann transport with three-phonon scattering and randomly sampled four-phonon processes, after a fit of force constants to given forces (6 atoms, 2,090 three-phonon q-points): 5.5 min on 16 vCPUs (AMD EPYC).", "Together these used 28 vCPU-hours."]}}